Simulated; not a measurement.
{"formula": "Cs4Mg2PbSn", "space_group": "Amm2", "property": "orbital make-up of the electronic states", "method": {"name": "r²SCAN, with Löwdin's projections of the states", "program": "our DFT code", "known_error": "In our tests on 61 crystals, our DFT code and VASP agreed within 0.05 eV on a centre and 1 point on a share nine times in ten, but another choice of orbitals often changes a share by 10 to 60% of itself, and typically moves a centre by 0.1 eV, or by 0.3 for an early metal's d and 0.7 for a metal's p."}, "notes": ["Our DFT code projects the states on free atoms' orbitals, made orthogonal by Löwdin's method, and our own script averages over energy, so counts and shares are approximate.", "A shell's centre is the mean energy of the middle 80% of its filled states, over all its element's atoms, and its marks are the means around their 10% and 90% points. Its count includes its share of the bonds, so a formally empty shell has one too.", "Energies are from the valence-band top, and states are counted down to −17 eV. A shell may have gaps between its marks, so its centre is a mean and needn't be a level. Weight in a distant band can pull a mark far out, and the centre too.", "The shares of the highest filled and the lowest empty state are means over any states that are degenerate with them. Those within 0.3 eV can differ, since a flatter band nearby can outweigh that state.", "The empty d shell of Cs isn't projected on, so the other atoms' shares take in part of that weight.", "These states are calculated without spin–orbit coupling, which would split Cs 5p, Pb 6p and Sn 5p.", "The remaining notes are on the crystal's structure and ground state.", "Without spin–orbit coupling, the gap in r²SCAN of a compound of Pb, Bi or Po can be far wider than the real one, as it is in PbTe and Bi₂Te₃."], "caution": "Some of these results are doubtful; see the notes after them.", "structure": {"cell": {"a": 6.953, "b": 12.219, "c": 9.142}, "sites": [["Cs", "4d", 0, 0.1669, 0], ["Cs", "4e", 0.5, 0.1688, 0.2738], ["Mg", "4c", 0.2513, 0, 0.6402], ["Pb", "2a", 0, 0, 0.3969], ["Sn", "2b", 0.5, 0, 0.8794]], "relaxed_in": "r²SCAN", "starting_structure": "a calculated one from the Open Quantum Materials Database"}, "values": {"filled_shells": {"Cs 5p": {"electrons_per_atom": 6.0, "centre_eV": -10.12, "lower_mark_eV": -10.4, "upper_mark_eV": -9.8}, "Pb 6s": {"electrons_per_atom": 1.8, "centre_eV": -7.75, "lower_mark_eV": -7.8, "upper_mark_eV": -6.1}, "Pb 6p": {"electrons_per_atom": 4.0, "centre_eV": -0.69, "lower_mark_eV": -2.2, "upper_mark_eV": -0.1}, "Sn 5s": {"electrons_per_atom": 1.8, "centre_eV": -6.34, "lower_mark_eV": -6.4, "upper_mark_eV": -4.1}, "Sn 5p": {"electrons_per_atom": 4.1, "centre_eV": -0.71, "lower_mark_eV": -2.2, "upper_mark_eV": -0.1}}, "shares_within_0.3_eV_of_the_valence_band_top_percent": {"Pb 6p": 43, "Sn 5p": 39, "the rest": 18}, "shares_within_0.3_eV_of_the_conduction_band_bottom_percent": {"Sn 5p": 9, "Pb 6p": 8, "Sn 5s": 1, "Pb 6s": 1, "the rest": 81}, "shares_of_the_highest_filled_state_percent": {"Pb 6p": 43, "Sn 5p": 37, "the rest": 20}, "shares_of_the_lowest_empty_state_percent": {"Sn 5s": 11, "Pb 6s": 9, "Sn 5p": 6, "Pb 6p": 6, "the rest": 68}}, "ground_state": {"method": "r²SCAN", "program": "our DFT code", "energy_above_hull_meV_per_atom": 0, "magnetic_order": "none"}, "notes_on_the_results": {"notes": ["The highest energy at which Cs 5p holds most of the states is −9.78 eV, and the next band begins 1.90 eV above that.", "The rest of the states lies in shells that aren't named, such as most elements' outer s, or in no orbital, as between the atoms. At the conduction-band bottom it is so large that the named shells are a poor description. Most metals' empty p shells aren't projected on, so their neighbours' counts and shares take in part of that weight."]}, "run_times": {"this_property": ["Our DFT code, r²SCAN single point with density of states (8 atoms, 80 k-points, 8×8×8 k-mesh for the density of states): 46 s on 16 vCPUs (Intel Xeon)."]}}